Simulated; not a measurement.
{"formula": "LaCo2Al9", "space_group": "P6/mmm", "property": "electric field gradients and quadrupole couplings", "method": {"name": "r²SCAN", "program": "dft", "known_error": "In our tests on 74 crystals, 83 quadrupole couplings of various elements lay typically 10% from the measured ones, and within 25% four times in five, though small ones can be far off."}, "notes": ["The gradients are for atoms at rest. Vzz is the tensor's principal value of largest size. A coupling is the size of eQVzz/h, for the isotope's tabulated quadrupole moment Q (Stone, IAEA, INDC(NDS)-0833, 2021). A site's number counts its element's sites in the structure's order."], "caution": "Some of these results are doubtful; see the notes after them.", "structure": {"cell": {"a": 7.784, "c": 3.899}, "sites": [["La", "1a", 0, 0, 0], ["Co", "2c", "1/3", "2/3", 0], ["Al", "3f", 0.5, 0, 0], ["Al", "6m", 0.2137, 0.4274, 0.5]], "relaxed_in": "r²SCAN", "starting_structure": "a calculated one, made by putting other elements into a structure from the Materials Project or the Crystallography Open Database and relaxing it with the learned potential PET-OMat"}, "values": {"sites": {"La": {"Vzz_1e21_V_per_m2": -4.35, "asymmetry": 0.0, "isotope": "139La", "quadrupole_coupling_size_MHz": 21.6, "highest_NQR_line_MHz": 4.64}, "Co": {"Vzz_1e21_V_per_m2": -3.02, "asymmetry": 0.0, "isotope": "59Co", "quadrupole_coupling_size_MHz": 30.6, "highest_NQR_line_MHz": 6.57}, "Al1": {"Vzz_1e21_V_per_m2": -5.83, "asymmetry": 0.38, "Vzz_axis": "at right angles to c (towards a neighbouring Co)", "isotope": "27Al", "quadrupole_coupling_size_MHz": 20.7, "highest_NQR_line_MHz": 6.03}, "Al2": {"Vzz_1e21_V_per_m2": 1.07, "asymmetry": 0.57, "Vzz_axis": "at right angles to c", "isotope": "27Al", "quadrupole_coupling_size_MHz": 3.79, "highest_NQR_line_MHz": 1.08}}}, "ground_state": {"method": "r²SCAN", "program": "dft", "energy_above_hull_meV_per_atom": 0, "magnetic_order": "none"}, "notes_on_the_results": {"notes": ["By Löwdin's projections, Al1's p orbital along the axis of Vzz holds 0.87 electrons, and the two across it 0.65 each on average; Al2's p orbital along the axis of Vzz holds 0.70 electrons, and the two across it 0.78 each on average. These counts move charge from anions to cations, so they compare only between sites with like neighbours, and to about 0.03 electron. In our tests such counts followed large changes of a gradient, but not always those of about 10%.", "At La and Co, a coarser mesh of k-points may change the gradient by up to a quarter, or by 0.04 × 10²¹ V/m² where it is small."]}, "run_times": {"this_property": ["r²SCAN single point with electric field gradients (12 atoms, 1,024 k-points): 9 s on 16 vCPUs (AMD EPYC).", "r²SCAN single point with electric field gradients (12 atoms, 637 k-points): 13 s on 4 vCPUs (AMD EPYC).", "r²SCAN single point (12 atoms, 637 k-points): 18 s on 4 vCPUs (AMD EPYC).", "Together these used 4.5 vCPU-minutes."]}}